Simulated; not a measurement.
{"formula": "Li2NpO4", "space_group": "Pnma", "property": "electric field gradients and quadrupole couplings", "method": {"name": "r²SCAN+U (U = 1 eV on Np)", "program": "dft", "known_error": "In our tests on 74 crystals, none a known magnet or with a U, 83 quadrupole couplings lay typically 10% from the measured ones, but small ones can be far off, and in four salts with nearly degenerate d orbitals Fe's Mössbauer splittings were mostly 1.6 to 3 times too large."}, "notes": ["The gradients are for atoms at rest. Vzz is the tensor's principal value of largest size. A coupling is the size of eQVzz/h, for the isotope's tabulated quadrupole moment Q (Stone, IAEA, INDC(NDS)-0833, 2021). A site's number counts its element's sites in the structure's order.", "Spin–orbit coupling is left out, which can move the gradients at and beside Np. In our tests it moved some heavy elements' by next to nothing, and Bi's in Bi₂Se₃ by over half.", "The gradients are those of the magnetic state, whose order, uneven filling of the orbitals or slight distortion can give a site a gradient or an asymmetry that the structure's symmetry forbids. Where it makes a site's atoms differ, the largest is given. An NQR line leaves out the hyperfine field of that order, which would split it.", "The remaining notes are on the crystal's structure and ground state.", "The ground state's moments on neptunium are the spins alone, without the orbital moments that spin–orbit coupling brings. The real moments on neptunium, and their order, may be quite different, or they may vanish.", "With spin–orbit coupling a gap in r²SCAN+U is usually too narrow, so it needn't be nearer the real one than the gap without.", "r²SCAN+U can choose the wrong magnetic order, or give one to a crystal that really has none."], "caution": "The crystal's structure or ground state is in some doubt; see the notes after the results.", "values": {"sites": {"Li1": {"Vzz_1e21_V_per_m2": 0.101, "asymmetry": 0.38, "Vzz_axis": "towards a neighbouring O", "isotope": "7Li", "quadrupole_coupling_size_MHz": 0.098, "highest_NQR_line_MHz": 0.05}, "Li2": {"Vzz_1e21_V_per_m2": -0.065, "asymmetry": 0.73, "Vzz_axis": "at 14° to its shortest bond (to O)", "isotope": "7Li", "quadrupole_coupling_size_MHz": 0.063, "highest_NQR_line_MHz": 0.034}, "Np": {"Vzz_1e21_V_per_m2": null}, "O1": {"Vzz_1e21_V_per_m2": 3.83, "asymmetry": 0.08, "isotope": "17O", "quadrupole_coupling_size_MHz": 2.37, "highest_NQR_line_MHz": 0.71}, "O2": {"Vzz_1e21_V_per_m2": 4.16, "asymmetry": 0.1, "isotope": "17O", "quadrupole_coupling_size_MHz": 2.58, "highest_NQR_line_MHz": 0.772}, "O3": {"Vzz_1e21_V_per_m2": 2.86, "asymmetry": 0.15, "isotope": "17O", "quadrupole_coupling_size_MHz": 1.77, "highest_NQR_line_MHz": 0.528}}}, "structure": {"cell": {"a": 10.422, "b": 6.024, "c": 5.097}, "sites": [["Li", "4a", 0, 0, 0], ["Li", "4c", 0.0756, 0.25, 0.4586], ["Np", "4c", 0.2609, 0.25, 0.0121], ["O", "4c", 0.1029, 0.25, 0.8244], ["O", "4c", 0.4117, 0.25, 0.2163], ["O", "8d", 0.1633, 0.0127, 0.2647]], "relaxed_in": "r²SCAN+U (U = 1 eV on Np)", "starting_structure": "a guess, made by putting other elements into another crystal's structure, and relaxing or resizing it with learned potentials"}, "ground_state": {"method": "r²SCAN+U", "program": "dft", "energy_above_hull_meV_per_atom": 0, "magnetic_order": "antiferromagnetic"}, "notes_on_the_results": {"notes": ["In 10²¹ V/m², Vzz comes out as +53.2 (asymmetry 0.13) at Np. That isn't given as a value, since the f shell may be partly filled, and this calculation can't be relied on for which of its orbitals are filled.", "The remaining notes are on the crystal's structure and ground state.", "The electrons with a U may settle in several states, and this is the lowest that a search found in this cell."]}, "run_times": {"this_property": ["r²SCAN+U single point with electric field gradients (28 atoms, 120 k-points, spin-polarised): 89 s on 16 vCPUs (Intel Xeon)."]}}